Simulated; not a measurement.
{"material": "a (110) superlattice of rock-salt MgO and BeO, with 2 and 2 planes of cations in turn, stress-free", "wanted": "its permittivity, soft modes and gap, as a capacitor's dielectric", "series": ["a (hkl) superlattice of rock-salt MgO and BeO, with 2 and 2 planes of cations in turn, stress-free: the layers' plane changes", "a (110) superlattice of rock-salt MgO and BeO, stress-free: the number of planes of each changes", "a (110) superlattice of rock-salt MgO and another oxide, with 2 and 2 planes of cations in turn, stress-free: that oxide changes"], "method": "Plane-wave PAW DFT in VASP 6.6.1 (a patched build, r10), at 0 K and without spin, in a neutral periodic cell, Mg₄Be₄O₈. It has a cutoff of 600 eV, mostly the GW potentials, a correction for Pulay stress, and 24 k-points, moved a quarter of a step off Γ. The learned potential PET-MAD searched for distortions from 34 shaken starts, and PBEsol relaxed its lowest minimum. Each functional relaxed the atoms and the lattice itself, and went on downhill wherever a vibration at Γ was unstable, alone or with a strain, whose stiffness was taken from the learned potential. So only distortions with this cell's period were tried. PBEsol then relaxed the cell again from the lowest minimum of at least eight more searches, each four times as long as the first and from another seed. None ended in another form of this phase that was clearly lower. Lower forms may remain. Force constants are by central differences: along all 45 directions in PBEsol, and along the soft and polar ones (10 in r²SCAN+rVV10 and 11 in the LDA) in the others, with PBEsol's between the rest. Optical permittivities and Born charges are by perturbation theory, which VASP doesn't have for meta-GGAs. So each permittivity that is labelled r²SCAN+rVV10 has that functional's structure and forces, but PBEsol's optical part and Born charges on that structure. For fields of 1 MV/cm, the atoms are relaxed at fixed strain under the field's forces on their zero-field Born charges, with the symmetry that the field leaves. Gaps are on a finer mesh through Γ. A hybrid's is for the r²SCAN+rVV10 structure, as PBEsol's gap there plus the hybrid's change from it on a coarse mesh. The dielectric-dependent hybrid is PBE0 with its share of exact exchange set to 1 over PBEsol's mean optical permittivity there.", "definitions": "Permittivities are relative and at fixed strain, for one domain with classical ions at 0 K, and have no part from moving walls, hopping defects or carriers. a, b and c are the conventional axes of the ideal rock-salt structure, as this cell deforms them. Where it shears them, values along a, b and c are along the three perpendicular directions that lie nearest to them. A mean is a third of the trace. A numerical range is for every force constant being 0.1 eV/Å² stiffer or softer, and a permittivity is given as over a value where a direction that carries a dipole is too flat to resolve. The permittivity between two fields is the change in electric displacement over the change in field, each applied to the relaxed cell. An axis's soft mode is the lowest transverse vibration that gives at least a tenth of the ions' permittivity along it, or else the one that gives most. Where several give about a tenth, a slight change in the forces can change which that is. A negative frequency is an imaginary one. A polar distortion is one that allows a polarisation which the ions on their ideal sites wouldn't, and may be only a dopant's off-centring. Shifts are from the nearest ideal sites, less the anions' mean shift. Their polarisation has no part from the electrons, and includes that of the atoms that move around a dopant or vacancy, which isn't ferroelectricity. Space groups hold within 0.012 Å, and coordinations are Hoppe's effective ones. A cell's framework is the bonds of the cations on Mg's sites, up to 1.3 times each one's mean length. The cell counts as its phase while it keeps most of the ideal framework's bonds, gains few others, and keeps roughly its shape, so it may be tilted, distorted, or rebuilt around a dopant.", "known_errors": ["Against measurements, where the first method is judged by marks that were set beforehand. In these checks alone, a cell with any polar distortion counts as having a 1/ε of 0, since none of the measured crystals is ferroelectric.", "1/ε of rock-salt oxides at room temperature, in r²SCAN+rVV10, PBEsol and the LDA: 4 values are off by a mean 20%, 32% and 29%, or with signs −18%, −32% and −27% (mark 20%). That passes.", "1/ε between undoped oxides or their axes, in r²SCAN+rVV10, PBEsol and the LDA: 20 changes are off by 23%, 24% and 26% of their mean size (mark 50%); the sign is right in 20, 20 and 20 of 20 (mark 80%). That passes. Scored again afterwards, with each polar cell's own permittivity: 20 changes are off by 24%, 26% and 26% of their mean size; the sign is right in 20, 19 and 20 of 20.", "The permittivity in a field has no check against measurements for such oxides.", "Undoped oxides' soft modes at room temperature, in r²SCAN+rVV10, PBEsol and the LDA: 11 values are off by a mean 17%, 27% and 15%, or with signs −14%, −27% and −9% (mark 15%). That misses.", "Undoped oxides' lattice constants at room temperature, in r²SCAN+rVV10, PBEsol and the LDA: 12 values are off by a mean 0.2%, 0.3% and 1.2%, or with signs −0.2%, −0.3% and −1.2% (mark 0.5%). That passes.", "Undoped oxides' optical permittivity, which for the first method is PBEsol's on its structure, in r²SCAN+rVV10, PBEsol and the LDA: 7 values are off by a mean 15%, 16% and 15%, or with signs 15%, 16% and 15% (mark 10%). That misses.", "Undoped oxides' gaps, mostly optical ones, in HSE06, the dielectric-dependent hybrid, r²SCAN+rVV10, PBEsol and the LDA: 18 values are off by a mean 8%, 6%, 29%, 42% and 40%, or with signs −2.6%, 3.0%, −29%, −42% and −40% (mark 10%); 11 changes are off by 38%, 20%, 38%, 48% and 43% of their mean size (mark 50%); the sign is right in 10, 11, 10, 9 and 10 of 11 (mark 80%). That passes.", "No superlattice has a check against measurements.", "Measured films of about Mg₁₃Be₃O₁₆ have a permittivity of 18 (Lee and others), nearly twice MgO's, which this method misses: r²SCAN+rVV10 gives about 9.6, against MgO's 9.5.", "A finer k-mesh moved a soft mode's force constant by up to 0.1 eV/Å² in rutile, anatase and SrTiO₃, which is about 3% of a permittivity of 100, and 30% of one of 1,000. Equivalent axes can differ by as much. Four cases were repeated whole on finer meshes, which moved their gaps by under 1%.", "In the first 63 repeats in Quantum ESPRESSO, with other potentials, PBEsol's 1/ε differed by a median 3%. Soft crystals differed more: KTaO₃'s permittivity was about 330 here and 2,500 there, and BaO's 109 and 75.", "The learned potential slightly favours polar forms. Of the first 135 cells that were searched again from another seed, two ended lower, by 1 and 4 meV per formula unit. "], "doubts": ["Some of these results are doubtful; see the notes after them."], "static_permittivity_normal_to_the_layers": {"r²SCAN+rVV10": 7.38, "PBEsol": 7.73, "LDA": 7.39}, "static_permittivity_along_a_b_c": {"r²SCAN+rVV10": [8.54, 8.51, 9.49], "PBEsol": [9.09, 8.99, 10.1], "LDA": [8.75, 8.69, 9.62]}, "mean_static_permittivity": {"r²SCAN+rVV10": 8.85, "PBEsol": 9.39, "LDA": 9.02}, "principal_static_permittivities": {"r²SCAN+rVV10": [7.38, 8.72, 10.4], "PBEsol": [7.73, 9.14, 11.3], "LDA": [7.38, 8.62, 11.1]}, "optical_permittivity_along_a_b_c": {"PBEsol on the r²SCAN+rVV10 structure": [3.12, 3.11, 3.11], "PBEsol": [3.13, 3.12, 3.12], "LDA": [3.1, 3.1, 3.09]}, "normal to the layers": {"static_permittivity's_numerical_range": {"r²SCAN+rVV10": [7.34, 7.43], "PBEsol": [7.68, 7.79], "LDA": [7.35, 7.43]}, "permittivity_between_fields_of_±1_MV_per_cm": {"r²SCAN+rVV10": 7.4, "PBEsol": 7.73, "LDA": 7.39}, "polarisation_gained_in_each_field_uC_per_cm2": {"r²SCAN+rVV10": [0.57, 0.57], "PBEsol": [0.6, 0.6], "LDA": [0.57, 0.57]}, "energy_stored_in_each_field_J_per_cm3": {"r²SCAN+rVV10": [0.28, 0.29], "PBEsol": [0.3, 0.3], "LDA": [0.28, 0.28]}}, "soft_mode_along_a_b_c_per_cm": {"r²SCAN+rVV10": [213, 472, 382], "PBEsol": [200, 364, 256], "LDA": [363, 378, 301]}, "its_share_of_the_ions'_permittivity": {"r²SCAN+rVV10": [0.14, 0.12, 0.13], "PBEsol": [0.16, 0.1, 0.13], "LDA": [0.12, 0.18, 0.12]}, "the_cell's_lowest_and_highest_optical_vibration_per_cm": {"PBEsol": [200, 1006]}, "gap_eV": {"r²SCAN+rVV10": 5.52, "PBEsol": 4.55, "LDA": 4.87, "HSE06": 6.56, "dielectric-dependent hybrid": 8.03}, "dielectric-dependent_hybrid's_share_of_exact_exchange": 0.321, "space_group": {"r²SCAN+rVV10": "P1, with a polar distortion", "PBEsol": "P1, with a polar distortion", "LDA": "P1, with a polar distortion"}, "a_b_c_A": {"r²SCAN+rVV10": [4.078, 4.08, 4.27], "PBEsol": [4.093, 4.096, 4.297], "LDA": [4.052, 4.05, 4.228]}, "angles_deg": {"r²SCAN+rVV10": [93.2, 88.9, 94.0], "PBEsol": [93.2, 89.0, 94.0], "LDA": [93.0, 89.0, 93.7]}, "volume_per_formula_unit_A3": {"r²SCAN+rVV10": 17.69, "PBEsol": 17.94, "LDA": 17.28}, "mean_polar_shift_of_Mg_along_a_b_c_A": {"r²SCAN+rVV10": [0.003, -0.003, -0.116], "PBEsol": [0.004, -0.003, -0.12], "LDA": [0.0, 0.0, -0.112]}, "polarisation_of_the_ions'_shifts_by_formal_charges_uC_per_cm2": {"r²SCAN+rVV10": 91.1, "PBEsol": 89.5, "LDA": 90.3}, "what_explains_them_in_r²SCAN+rVV10": {"by_element": {"Mg": {"mean_bond_A": 2.079, "shortest_bond_A": 1.984, "coordination": 5.7, "largest_shift_A": 0.21, "mean_PBEsol_born_charge_along_a_b_c_e": [2.01, 2.01, 2.04]}, "Be": {"mean_bond_A": 1.565, "shortest_bond_A": 1.535, "coordination": 3.0, "largest_shift_A": 1.12, "mean_PBEsol_born_charge_along_a_b_c_e": [1.82, 1.8, 1.67]}, "O": {"largest_shift_A": 0.37, "mean_PBEsol_born_charge_along_a_b_c_e": [-1.91, -1.91, -1.86]}}, "framework's_bonds": {"ideal": 48, "lost": 12, "new": 0}, "valence_edge": {"over_the_mean_potential_at_the_oxygen_cores_eV": 121.56, "elements'_shares": {"O": 0.97}}, "conduction_edge": {"over_the_mean_potential_at_the_oxygen_cores_eV": 127.09, "elements'_shares": {"O": 0.54, "Be": 0.23, "Mg": 0.23}}}, "changes": {"from": "rock-salt MgO, stress-free", "1000 over the mean static permittivity": {"r²SCAN+rVV10": 7.3, "PBEsol": 7.5, "LDA": 4.5, "methods_agree_on_the_sign": "yes"}, "the gap, in eV": {"r²SCAN+rVV10": -0.23, "PBEsol": -0.1, "LDA": -0.17, "HSE06": -0.1, "dielectric-dependent hybrid": -0.08, "methods_agree_on_the_sign": "yes"}}, "r²SCAN+rVV10_structure": {"cell_A": [[0.039, -0.115, 4.268], [3.935, 3.936, -0.075], [-4.217, 4.217, -0.154]], "fractional_positions": {"Mg": "0.9884 0.0018 0.4606; 0.4737 0.2511 0.7118; 0.9832 0.9991 0.9587; 0.5389 0.2482 0.2123", "Be": "0.1148 0.4988 0.1105; 0.9061 0.5168 0.6106; 0.3917 0.7384 0.8593; 0.4164 0.7437 0.3791", "O": "0.5095 0.0025 0.4520; 0.9887 0.2598 0.6970; 0.4412 0.4950 0.9769; 0.0164 0.2496 0.1979; 0.5072 0.9901 0.9450; 0.0883 0.7399 0.2321; 0.0630 0.7488 0.7162; 0.5726 0.5163 0.4800"}}, "notes_on_the_results": {"doubts": ["From some starts the learned potential relaxed the rock-salt cell into another structure, which it put about 203 meV per formula unit lower, so that cell is probably only metastable."]}, "run_times": ["a search with the learned potential PET-MAD, 3 runs (8 to 16 atoms): 26 to 75 s each on 16 vCPUs (AMD EPYC).", "PBEsol relaxation in VASP, 8 runs (8 to 16 atoms): 9 to 88 s each on 16 vCPUs (AMD EPYC, Intel Xeon).", "PBEsol forces on displaced atoms in VASP, 6 runs (16 atoms): 86 to 449 s each on 16 vCPUs (AMD EPYC).", "r²SCAN+rVV10 relaxation in VASP, 3 runs (8 to 16 atoms): 57 to 439 s each on 16 vCPUs (AMD EPYC, Intel Xeon).", "PBEsol permittivity and Born charges by perturbation theory in VASP, 3 runs (16 atoms): 111 to 146 s each on 16 vCPUs (AMD EPYC, Intel Xeon).", "r²SCAN+rVV10 forces on displaced atoms in VASP, 7 runs (16 atoms): 249 to 383 s each on 16 vCPUs (AMD EPYC, Intel Xeon).", "r²SCAN+rVV10 relaxation under constant forces in VASP, 2 runs (16 atoms): 271 to 330 s each on 16 vCPUs (AMD EPYC, Intel Xeon).", "PBEsol relaxation under constant forces in VASP, 2 runs (16 atoms): 52 to 64 s each on 16 vCPUs (AMD EPYC, Intel Xeon).", "LDA relaxation in VASP, 3 runs (8 to 16 atoms): 5 to 71 s each on 16 vCPUs (AMD EPYC, Intel Xeon).", "LDA forces on displaced atoms in VASP, 4 runs (16 atoms): 42 to 162 s each on 16 vCPUs (AMD EPYC, Intel Xeon).", "LDA permittivity and Born charges by perturbation theory in VASP (16 atoms): 110 s on 16 vCPUs (AMD EPYC).", "LDA relaxation under constant forces in VASP, 2 runs (16 atoms): 37 to 40 s each on 16 vCPUs (AMD EPYC, Intel Xeon).", "a search with the learned potential PET-MAD, 8 runs (16 atoms): 66 to 127 s each on 32 vCPUs (AMD EPYC, Intel Xeon).", "r²SCAN+rVV10 levels on a fine mesh in VASP (16 atoms): 158 s on 16 vCPUs (AMD EPYC).", "PBEsol levels on a fine mesh in VASP, 4 runs (8 to 16 atoms): 25 to 90 s each on 16 vCPUs (AMD EPYC, Intel Xeon).", "LDA levels on a fine mesh in VASP (16 atoms): 44 s on 16 vCPUs (Intel Xeon).", "HSE06 single point in VASP, 3 runs (8 to 16 atoms): 30 to 140 s each on 32 vCPUs (AMD EPYC).", "dielectric-dependent hybrid single point in VASP (16 atoms): 53 s on 32 vCPUs (Intel Xeon).", "a relaxation with the learned potential PET-MAD (16 atoms): 37 s on 8 vCPUs (Intel Xeon)."]}